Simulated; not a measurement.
{"formula": "La2TiPd3Sn4", "space_group": "P-4m2", "property": "band gap", "method": {"name": "HSE06, without phonons or spin–orbit coupling", "program": "dft", "known_error": "In our tests HSE06 closed several narrow gaps, of up to 0.3 eV, and an optical one of 0.75 eV. A zero can also be false where the real crystal has a lower symmetry."}, "caution": "The crystal's structure or ground state is in some doubt; see the notes after the results.", "values": {"band_gap_eV": 0.0, "sizes_of_the_largest_moments_within_atomic_spheres_μB": {"Ti": 1.06}}, "structure": {"cell": {"a": 4.472, "c": 11.55}, "sites": [["La", "2g", 0, 0.5, 0.2542], ["Ti", "1a", 0, 0, 0], ["Pd", "1b", 0.5, 0.5, 0], ["Pd", "2g", 0, 0.5, 0.6311], ["Sn", "1c", 0.5, 0.5, 0.5], ["Sn", "1d", 0, 0, 0.5], ["Sn", "2g", 0, 0.5, 0.8617]], "relaxed_in": "r²SCAN", "starting_structure": "a calculated one from the Alexandria database"}, "ground_state": {"method": "r²SCAN", "program": "dft", "energy_above_hull_meV_per_atom": 47, "band_gap_eV": 0.0, "band_gap_with_spin_orbit_eV": 0.0, "magnetic_order": "antiferromagnetic"}, "notes_on_the_results": {"notes": ["The remaining notes are on the crystal's structure and ground state.", "Only some starts reach its moments, and DFT often gives such a metal moments that the real one lacks, so this one's may not be real."]}, "run_times": {"this_property": ["HSE06 single point with band energies (20 atoms, 75 k-points, bands at 9 k-points, spin-polarised): 2.7 min on 32 vCPUs (AMD EPYC).", "HSE06 single point (20 atoms, 75 k-points, spin-polarised): 87 s on 32 vCPUs (AMD EPYC).", "Together these used 2.2 vCPU-hours."]}}